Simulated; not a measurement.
{"material": "amorphous SiO₂/largely crystalline HfO₂ with an oxide layer of 50% Al and 50% Ta, at 10.9×10¹⁴ cations/cm²", "family": "thinner and thicker dipole layers between amorphous silica and largely crystalline hafnia", "design": {"dopant": "Ta", "codopant": "Al", "share": 50, "cations": 12}, "added_cations_1e14_per_cm2": {"Al": 5.44, "Ta": 5.44}, "method": "Learned potentials made this structure. NEP89 quenched the two films, and PET-MAD relaxed them, and then, with every mass set to 25 u, melted the middle of the stack at 5000 K, held it at 3200 K for 4.5 ps, cooled it to 1400 K in 9 ps and then to 100 K, and relaxed it. r²SCAN at 500 eV (PAW, Γ point, dipole correction) then relaxed it for up to 12 steps, towards 0.12 eV/Å. Atoms tagged 0 stayed where the potentials put them, and those tagged 2 moved as one body. The undoped stacks' and crystalline oxides' values were calculated beforehand in the DFT code, with the same PAW files. A threshold shift is the vacuum step of a blank, which is the same stack with a layer of HfO₂, less this stack's. The blank's layer has as many cations as this one. What HSE06 adds to the blank is taken from a blank with eight. No cell was tested for whether bonds still join the silica to the hafnia.", "check_against_measurements": "At this dose the method failed its check. With La, Al and Y, mean shifts from the blank were 0.37 V off, where predicting no shift gives 0.29, though the three came out in the measured order. From the stack with no layer, which wasn't the check's zero, they were 0.20 V off. The measured values were interpolated or scaled from other doses, and the other elements and quantities are unchecked at this one. Measured with Al alone, in other stacks: +40 mV for each 10¹⁴/cm² (Suarez-Segovia et al., IEEE Electron Device Letters), and +0.12 V for 0.56 nm of its oxide (Zheng et al., IEEE Transactions on Electron Devices, 2022). Measured with Ta alone, in other stacks: about +0.1 V from a cap of unknown dose (Sato et al., VLSI Symposium 2008).", "limits": "There is no silicon channel, gate metal or fixed charge, and the layer was put at the interface by hand. The potentials have no explicit long-range electrostatics. PET-MAD's energies favour large dipoles more than r²SCAN's do, so it probably exaggerates differences between layers. The slab's free faces can set its gap. The melt's height is fixed by an assumed volume for each oxide, which the added thickness mostly repeats.", "note": "This is one small glass. Its step scatters from glass to glass by 0.6 to 1.2 V, depending on the layer, so only the mean of many is a prediction. A state's shares are as the DFT code divides it among the atoms, and another division would give other shares.", "zero_of_the_shifts": "The blank only adds HfO₂ to HfO₂, which should shift nothing, yet its vacuum step lies 0.41 ± 0.05 V from that of the stack with no layer, for an unknown cause. So the zero of these shifts is unsure by about that much, and those from the blank were mostly more negative than the measured ones.", "threshold_shift_of_all_cells_V": {"mean": 0.024, "standard_error": 0.073, "cells": 128, "mean_from_the_stack_with_no_layer": 0.434}, "r2SCAN": {"vacuum_step_hafnia_less_silica_eV": -1.944, "slab_gap_eV": 3.438, "highest_filled_state_shares": {"O": 0.96, "Si": 0.02, "Hf": 0.0, "Ta": 0.01, "Al": 0.01}, "lowest_empty_state_shares": {"O": 0.32, "Si": 0.0, "Hf": 0.04, "Ta": 0.63, "Al": 0.01}, "threshold_shift_V": 0.38, "largest_force_left_eV_per_angstrom": 0.112, "dopants": {"Al": {"effective_coordination_number": 4.35, "oxygen_bond_angstrom": 1.797, "share_of_its_oxygens_on_Si": 0.24, "share_of_its_oxygens_on_Hf": 0.43}, "Ta": {"effective_coordination_number": 5.05, "oxygen_bond_angstrom": 1.945, "share_of_its_oxygens_on_Si": 0.29, "share_of_its_oxygens_on_Hf": 0.39}}, "Si_O_Si_bridges": 41, "oxygens_on_one_Si": 14, "O_O_bonds": 0}, "structure_from_the_learned_potentials": {"cell_angstrom": [10.5, 10.5, 31.0], "elements": "O O O O O O Si O O O O O Si Si O O Si O O Si O O Si Si O O O Si O Si Si O O O O O Si O O O Si O O Si Si Si O Si Si Si Si Si O O Si Si O O O O O Si O O Si O O O O O O O Hf O Hf Hf O Hf Hf Hf O Hf O O O O O O O Hf Hf O Hf Hf O O O O Hf O O O Hf O O O O Hf O O O O O Hf O O O Hf Hf Hf O Hf O O O Hf Hf O O O O O O O O O O Hf Hf O O O Hf O Ta O O O Al Ta Ta O O O O O O Al O O O O O O Al O O O O Al Ta Al Ta O O O Ta O O Al", "tags": "110111010000111101000011111101010110011010100010111110011111100110000001211121212222122121212111212211212112111221112111122221221122122221211122111111111111111111111111111111111111", "positions_angstrom": [[8.31, 2.018, 12.354], [3.324, 1.237, 13.272], [5.738, 10.232, 6.603], [6.033, 0.922, 13.001], [1.212, 8.266, 14.873], [4.283, 0.573, 10.994], [6.43, 6.566, 7.831], [2.262, 4.041, 12.016], [1.25, 0.537, 7.716], [0.655, 1.933, 5.595], [3.642, 8.702, 7.041], [6.142, 5.999, 9.353], [7.308, 1.754, 13.598], [4.941, 6.504, 10.33], [10.071, 1.197, 9.322], [4.656, 9.099, 13.196], [0.728, 7.141, 8.232], [2.259, 1.854, 9.75], [9.621, 7.134, 5.685], [8.644, 1.46, 8.57], [10.139, 5.967, 7.989], [3.02, 0.403, 5.923], [3.847, 4.337, 12.212], [1.935, 1.556, 14.04], [7.292, 8.863, 12.352], [8.193, 4.526, 11.676], [9.043, 6.986, 12.287], [0.642, 9.438, 17.791], [0.461, 9.756, 5.49], [5.94, 8.119, 12.907], [0.999, 1.764, 8.752], [4.15, 5.251, 10.927], [2.16, 6.698, 7.58], [0.973, 7.472, 9.823], [6.668, 3.01, 14.32], [4.944, 6.432, 7.116], [1.363, 0.512, 6.099], [8.032, 2.535, 9.707], [10.461, 2.707, 16.692], [7.773, 0.113, 8.344], [3.165, 0.477, 9.838], [8.379, 9.39, 6.173], [3.498, 4.769, 16.531], [7.14, 9.61, 7.23], [4.124, 10.233, 6.98], [3.674, 7.267, 7.752], [6.098, 7.18, 14.283], [10.28, 2.947, 6.58], [8.92, 8.598, 12.398], [8.932, 5.474, 12.814], [1.096, 8.736, 10.872], [8.674, 3.052, 11.137], [10.32, 3.192, 11.061], [0.056, 8.493, 7.636], [9.87, 8.713, 6.184], [4.642, 1.418, 12.325], [10.037, 9.129, 11.284], [1.971, 8.541, 12.246], [4.724, 2.99, 11.987], [9.258, 9.3, 13.784], [0.802, 2.476, 13.386], [9.252, 5.818, 6.633], [8.962, 2.128, 7.118], [5.492, 7.268, 11.608], [0.736, 3.693, 12.316], [9.746, 4.379, 5.989], [3.961, 7.389, 9.347], [6.796, 8.162, 7.894], [7.65, 5.815, 7.038], [4.055, 0.388, 8.474], [0.745, 3.134, 7.896], [2.031, 9.841, 10.086], [5.184, 6.619, 23.98], [8.654, 1.641, 21.825], [5.183, 0.358, 20.216], [5.732, 8.506, 17.856], [5.184, 2.735, 25.453], [6.865, 8.253, 21.296], [3.434, 4.031, 25.083], [1.758, 0.332, 20.161], [1.684, 2.736, 25.455], [6.935, 9.282, 25.081], [10.434, 0.252, 23.695], [6.934, 2.781, 23.499], [6.89, 1.783, 19.992], [5.186, 7.987, 25.451], [5.184, 10.427, 25.505], [5.253, 9.414, 21.703], [3.432, 2.78, 23.498], [10.402, 8.134, 21.32], [3.434, 9.281, 25.081], [4.94, 10.413, 18.009], [6.932, 4.031, 25.083], [10.326, 2.886, 21.341], [5.13, 1.649, 21.872], [1.728, 6.853, 21.797], [3.434, 0.253, 23.691], [9.197, 3.868, 19.58], [8.682, 6.617, 23.981], [10.438, 8.032, 23.494], [10.448, 1.394, 19.976], [6.113, 7.351, 19.502], [10.434, 9.279, 25.082], [2.294, 2.22, 15.478], [3.435, 5.504, 23.694], [10.423, 6.368, 20.131], [5.196, 4.138, 21.546], [1.684, 6.617, 23.979], [1.713, 1.686, 21.825], [2.717, 2.701, 17.832], [4.608, 7.256, 16.859], [8.684, 7.986, 25.452], [8.684, 10.428, 25.51], [7.041, 3.178, 21.469], [1.267, 4.854, 18.337], [1.87, 0.04, 18.017], [10.435, 2.779, 23.501], [3.528, 0.919, 16.916], [8.556, 0.449, 20.06], [3.471, 2.971, 21.363], [8.847, 4.192, 22.013], [5.185, 1.368, 23.98], [3.435, 8.03, 23.496], [1.684, 5.177, 25.506], [5.184, 5.177, 25.508], [5.183, 5.581, 20.074], [1.684, 1.367, 23.982], [8.685, 2.736, 25.456], [3.315, 6.799, 19.85], [7.208, 5.027, 20.237], [8.68, 5.177, 25.509], [6.933, 5.503, 23.693], [1.532, 9.367, 21.546], [6.938, 8.032, 23.495], [1.684, 7.986, 25.45], [6.936, 0.255, 23.693], [1.685, 10.427, 25.508], [3.43, 8.208, 21.416], [10.433, 4.031, 25.085], [4.967, 2.467, 16.709], [5.178, 6.858, 21.819], [8.751, 9.362, 21.37], [8.686, 1.369, 23.984], [10.432, 5.504, 23.695], [1.56, 3.818, 16.688], [8.244, 5.451, 14.265], [4.17, 4.93, 13.696], [8.221, 1.127, 14.902], [4.213, 3.715, 17.857], [8.972, 1.558, 16.591], [4.501, 6.033, 15.309], [1.047, 7.923, 17.484], [7.731, 2.996, 17.027], [7.164, 8.206, 16.633], [8.146, 5.63, 17.439], [10.286, 10.169, 16.508], [6.867, 9.685, 19.734], [0.695, 7.027, 15.997], [3.349, 7.284, 14.496], [5.775, 4.335, 18.456], [10.463, 4.935, 12.977], [0.02, 9.413, 19.348], [3.517, 4.348, 19.645], [3.426, 10.083, 15.496], [0.04, 9.555, 14.828], [1.532, 4.163, 21.202], [6.133, 5.121, 15.865], [8.584, 6.886, 21.745], [3.481, 9.597, 20.001], [7.69, 4.268, 18.466], [1.775, 5.606, 19.974], [8.912, 5.402, 20.693], [7.802, 6.537, 15.834], [8.477, 0.606, 18.049], [1.067, 5.336, 15.742], [1.288, 0.076, 14.081], [2.878, 8.999, 13.924], [3.48, 1.577, 19.938], [9.489, 7.265, 15.749], [6.3, 3.356, 15.943]]}, "structure_after_r2SCAN": {"cell_angstrom": [10.5, 10.5, 31.0], "elements": "O O O O O O Si O O O O O Si Si O O Si O O Si O O Si Si O O O Si O Si Si O O O O O Si O O O Si O O Si Si Si O Si Si Si Si Si O O Si Si O O O O O Si O O Si O O O O O O O Hf O Hf Hf O Hf Hf Hf O Hf O O O O O O O Hf Hf O Hf Hf O O O O Hf O O O Hf O O O O Hf O O O O O Hf O O O Hf Hf Hf O Hf O O O Hf Hf O O O O O O O O O O Hf Hf O O O Hf O Ta O O O Al Ta Ta O O O O O O Al O O O O O O Al O O O O Al Ta Al Ta O O O Ta O O Al", "tags": "110111010000111101000011111101010110011010100010111110011111100110000001211121212222122121212111212211212112111221112111122221221122122221211122111111111111111111111111111111111111", "positions_angstrom": [[8.249, 1.888, 12.209], [3.181, 1.025, 13.118], [5.738, 10.232, 6.603], [5.938, 0.837, 12.965], [1.158, 8.146, 14.713], [4.263, 0.42, 10.934], [6.43, 6.566, 7.831], [2.19, 4.012, 11.912], [1.25, 0.537, 7.716], [0.655, 1.933, 5.595], [3.642, 8.702, 7.041], [6.142, 5.999, 9.353], [7.255, 1.661, 13.46], [4.896, 6.429, 10.287], [10.067, 1.196, 9.32], [4.603, 9.05, 13.108], [0.728, 7.141, 8.232], [2.249, 1.825, 9.768], [9.621, 7.134, 5.685], [8.644, 1.46, 8.57], [10.139, 5.967, 7.989], [3.02, 0.403, 5.923], [3.782, 4.247, 12.074], [1.809, 1.444, 13.88], [7.191, 8.808, 12.187], [8.087, 4.435, 11.618], [8.923, 6.909, 12.041], [0.595, 9.279, 17.594], [0.461, 9.756, 5.49], [5.875, 8.063, 12.824], [0.999, 1.764, 8.752], [4.122, 5.114, 10.766], [2.16, 6.698, 7.58], [0.946, 7.424, 9.82], [6.69, 2.968, 14.146], [4.944, 6.432, 7.116], [1.363, 0.512, 6.099], [7.966, 2.526, 9.636], [10.406, 2.549, 16.48], [7.773, 0.113, 8.344], [3.126, 0.426, 9.797], [8.379, 9.39, 6.173], [3.431, 4.668, 16.317], [7.14, 9.61, 7.23], [4.124, 10.233, 6.98], [3.674, 7.267, 7.752], [6.068, 7.145, 14.2], [10.28, 2.947, 6.58], [8.816, 8.516, 12.227], [8.857, 5.434, 12.668], [1.024, 8.73, 10.792], [8.61, 2.997, 11.059], [10.244, 3.18, 10.958], [0.056, 8.493, 7.636], [9.87, 8.713, 6.184], [4.553, 1.284, 12.253], [9.957, 9.11, 11.176], [1.895, 8.534, 12.154], [4.594, 2.853, 11.921], [9.143, 9.093, 13.67], [0.717, 2.419, 13.239], [9.252, 5.818, 6.633], [8.962, 2.128, 7.118], [5.381, 7.118, 11.626], [0.666, 3.669, 12.203], [9.746, 4.379, 5.989], [3.961, 7.389, 9.347], [6.796, 8.162, 7.894], [7.65, 5.815, 7.038], [4.055, 0.388, 8.474], [0.745, 3.134, 7.896], [1.963, 9.814, 10.001], [5.08, 6.459, 23.717], [8.556, 1.492, 21.571], [5.092, 0.216, 19.986], [5.683, 8.414, 17.673], [5.079, 2.575, 25.19], [6.774, 8.1, 21.051], [3.329, 3.871, 24.82], [1.668, 0.181, 19.942], [1.58, 2.576, 25.192], [6.831, 9.122, 24.818], [10.33, 0.092, 23.432], [6.829, 2.621, 23.236], [6.792, 1.641, 19.757], [5.082, 7.827, 25.188], [5.079, 10.267, 25.242], [5.162, 9.26, 21.458], [3.327, 2.62, 23.235], [10.304, 7.983, 21.054], [3.33, 9.122, 24.818], [4.886, 10.326, 17.816], [6.827, 3.871, 24.82], [10.227, 2.746, 21.074], [5.016, 1.505, 21.621], [1.636, 6.69, 21.536], [3.33, 0.093, 23.428], [9.119, 3.699, 19.363], [8.577, 6.457, 23.718], [10.333, 7.872, 23.231], [10.352, 1.233, 19.734], [6.054, 7.202, 19.279], [10.33, 9.119, 24.819], [2.256, 2.14, 15.274], [3.331, 5.344, 23.431], [10.32, 6.208, 19.895], [5.098, 3.99, 21.296], [1.579, 6.457, 23.716], [1.624, 1.538, 21.569], [2.644, 2.613, 17.62], [4.579, 7.135, 16.717], [8.58, 7.826, 25.189], [8.579, 10.268, 25.247], [6.948, 3.039, 21.224], [1.169, 4.742, 18.079], [1.788, -0.08, 17.818], [10.33, 2.619, 23.238], [3.463, 0.831, 16.767], [8.462, 0.297, 19.828], [3.374, 2.829, 21.103], [8.754, 4.043, 21.776], [5.081, 1.208, 23.717], [3.331, 7.87, 23.233], [1.579, 5.017, 25.243], [5.079, 5.017, 25.244], [5.099, 5.442, 19.83], [1.579, 1.207, 23.719], [8.581, 2.577, 25.192], [3.23, 6.66, 19.602], [7.124, 4.87, 20.009], [8.576, 5.017, 25.246], [6.828, 5.343, 23.43], [1.438, 9.204, 21.313], [6.833, 7.872, 23.232], [1.579, 7.826, 25.187], [6.832, 0.095, 23.43], [1.58, 10.267, 25.245], [3.334, 8.055, 21.159], [10.328, 3.871, 24.822], [4.909, 2.362, 16.475], [5.082, 6.703, 21.572], [8.657, 9.203, 21.127], [8.581, 1.209, 23.721], [10.327, 5.344, 23.432], [1.49, 3.695, 16.44], [8.201, 5.443, 14.13], [4.145, 4.863, 13.532], [8.142, 0.981, 14.733], [4.14, 3.609, 17.612], [8.902, 1.425, 16.401], [4.471, 5.953, 15.133], [1.089, 7.78, 17.313], [7.678, 2.882, 16.834], [7.15, 8.157, 16.495], [8.071, 5.536, 17.308], [10.201, 9.995, 16.358], [6.774, 9.54, 19.5], [0.687, 6.892, 15.834], [3.311, 7.212, 14.362], [5.698, 4.189, 18.232], [10.394, 4.919, 12.847], [-0.059, 9.239, 19.131], [3.425, 4.226, 19.407], [3.334, 9.996, 15.37], [-0.065, 9.384, 14.687], [1.437, 4.006, 20.927], [6.103, 5.038, 15.698], [8.482, 6.727, 21.498], [3.39, 9.457, 19.77], [7.614, 4.126, 18.257], [1.688, 5.469, 19.715], [8.826, 5.254, 20.455], [7.765, 6.477, 15.716], [8.364, 0.473, 17.836], [1.023, 5.21, 15.49], [1.127, -0.008, 13.989], [2.813, 8.94, 13.808], [3.39, 1.443, 19.672], [9.479, 7.158, 15.68], [6.256, 3.276, 15.758]]}, "run_times": ["melt and quench of 2 cells with the learned potential PET-MAD, 64 runs (180 atoms): 3,320 to 6,117 s each on 4 vCPUs (AMD EPYC, Intel Xeon).", "r²SCAN relaxation, 128 runs (180 atoms): 128 to 906 s each on 16 vCPUs (AMD EPYC, Intel Xeon).", "HSE06 single point, 4 runs (180 atoms): 454 to 671 s each on 16 vCPUs (AMD EPYC)."]}